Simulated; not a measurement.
{"material": "amorphous Ti₀.₇Y₀.₃O₁.₈₅ on 4H-SiC", "family": "amorphous insulators on GaN and silicon carbide", "design": {"channel": "4H-SiC", "host": "Ti", "guest": "Y", "share": 0.3, "nitrogen": 0}, "what": "one periodic stack of amorphous Ti₀.₇Y₀.₃O₁.₈₅ and 4H-SiC(0001), with two interfaces", "formula": "Ti23Y10C120H24O73Si120", "method": "Quenched from the melt with the learned potential PET-MAD, and partly relaxed in r²SCAN with the channel's inner planes held. The barriers use this stack's line-up, HSE06 edges for the channel, and dielectric-dependent PBE0 edges for the vibrating glass. The channel is two mirrored halves, whose backs are capped with hydrogen and face each other across a gap.", "check_against_measurements": {"summary": "Barriers for holes were compared with 18 photoemission values from three groups, mostly of simple oxides on GaN. A change of insulator within one group's values was 0.63 eV off, against 1.03 eV for predicting no change, but among the metal oxides alone it was hardly better than predicting no change. Barriers for electrons failed the same check (1.6 eV off, no better than no change), and oxynitrides, the interface's own dipole and the other properties are unchecked.", "properties": {"barrier for holes": {"bar": "missed, with an error in a change of 0.63 eV, where 0.5 was allowed and predicting no change gives 1.03", "least_change_taken_as_resolved": "0.65 eV"}}, "failed": {"barrier for electrons": "an error in a change of 1.63 eV, against a bar of 0.50 and 1.60 for predicting no change"}}, "known_limit": "Against 12 measured cases on GaN and SiC, ten of this method's conduction edges were within about 0.8 eV, as often high as low. MgO's was about 3 eV too low, and that of an oxide of Al and Ti 1.5 eV too high. So a change in the barrier for electrons between insulators was no better than predicting none.", "caveats": ["By our own rule, a cell is partly crystallised if its cations' strongest Bragg peak is over half a perfect crystal's. Glassy ones have 0.15 to 0.4 of it, and some lie between.", "The hybrid's gaps of these glasses can miss those of real films by about 2 eV either way. Silica's is 9.9 eV against a measured 8.9 (Afanas'ev and Stesmans, 2000), and MgO's barriers on GaN are 2.3 eV for holes and 0.1 for electrons, against a measured 1.2 and 2.8 (Supardan and colleagues, 2019)."], "quench_ps": 13.8, "partly_crystallised": false, "strongest_bragg_peak_of_the_cations": 0.232, "barriers_ev": {"electrons": -0.472, "holes": 2.241}, "r2scan_gap_at_one_k_point_ev": 1.493, "largest_force_left_ev_angstrom": 0.104, "structure_from_learned_potential": {"lattice_angstrom": [[9.228, 5.328, 0.0], [-9.228, 5.328, 0.0], [0.0, 0.0, 43.282]], "sites_fractional": [["Si", 0.9997, 0.503, 0.6336], ["Si", 0.1661, 0.8333, 0.6329], ["Si", 0.996, 0.0022, 0.6334], ["Si", 0.1674, 0.3351, 0.6338], ["Si", 0.3302, 0.6683, 0.6322], ["Si", 0.3307, 0.1711, 0.6353], ["Si", 0.4996, 0.5063, 0.6332], ["Si", 0.664, 0.8351, 0.6332], ["Si", 0.5026, 0.0066, 0.6341], ["Si", 0.6649, 0.3369, 0.6341], ["Si", 0.8322, 0.6666, 0.6334], ["Si", 0.8308, 0.1702, 0.6343], ["C", 0.1649, 0.6676, 0.6183], ["C", 0.3328, 0.0037, 0.6201], ["C", 0.1654, 0.1679, 0.6188], ["C", 0.3329, 0.5031, 0.6184], ["C", 0.4978, 0.8363, 0.6189], ["C", 0.4981, 0.3368, 0.6199], ["C", 0.6672, 0.6698, 0.6187], ["C", 0.8296, 0.0026, 0.6193], ["C", 0.6667, 0.1717, 0.6186], ["C", 0.8326, 0.5005, 0.6188], ["C", 0.9991, 0.8345, 0.6192], ["C", 0.9995, 0.3356, 0.6195], ["Si", 0.1662, 0.6666, 0.5748], ["Si", 0.3333, 0.001, 0.5757], ["Si", 0.1667, 0.1669, 0.5754], ["Si", 0.3332, 0.5003, 0.575], ["Si", 0.4997, 0.8341, 0.5752], ["Si", 0.4994, 0.3337, 0.5756], ["Si", 0.6668, 0.6672, 0.5751], ["Si", 0.8325, 0.0007, 0.5754], ["Si", 0.6669, 0.1677, 0.5753], ["Si", 0.8331, 0.4996, 0.5752], ["Si", 0.9998, 0.8335, 0.5753], ["Si", 0.9996, 0.3335, 0.5756], ["C", 0.1667, 0.5, 0.5606], ["C", 0.3333, 0.8333, 0.5606], ["C", 0.1667, 1.0, 0.5606], ["C", 0.3333, 0.3333, 0.5606], ["C", 0.5, 0.6667, 0.5606], ["C", 0.5, 0.1667, 0.5606], ["C", 0.6667, 0.5, 0.5606], ["C", 0.8333, 0.8333, 0.5606], ["C", 0.6667, 1.0, 0.5606], ["C", 0.8333, 0.3333, 0.5606], ["C", 0.0, 0.6667, 0.5606], ["C", 0.0, 0.1667, 0.5606], ["Si", 0.1667, 0.5, 0.5168], ["Si", 0.3333, 0.8333, 0.5168], ["Si", 0.1667, 1.0, 0.5168], ["Si", 0.3333, 0.3333, 0.5168], ["Si", 0.5, 0.6667, 0.5168], ["Si", 0.5, 0.1667, 0.5168], ["Si", 0.6667, 0.5, 0.5168], ["Si", 0.8333, 0.8333, 0.5168], ["Si", 0.6667, 1.0, 0.5168], ["Si", 0.8333, 0.3333, 0.5168], ["Si", 0.0, 0.6667, 0.5168], ["Si", 0.0, 0.1667, 0.5168], ["C", 0.1667, 0.6667, 0.5022], ["C", 0.3333, 0.0, 0.5022], ["C", 0.1667, 0.1667, 0.5022], ["C", 0.3333, 0.5, 0.5022], ["C", 0.5, 0.8333, 0.5022], ["C", 0.5, 0.3333, 0.5022], ["C", 0.6667, 0.6667, 0.5022], ["C", 0.8333, 0.0, 0.5022], ["C", 0.6667, 0.1667, 0.5022], ["C", 0.8333, 0.5, 0.5022], ["C", 0.0, 0.8333, 0.5022], ["C", 0.0, 0.3333, 0.5022], ["Si", 0.1667, 0.6667, 0.4586], ["Si", 0.3333, 0.0, 0.4586], ["Si", 0.1667, 0.1667, 0.4586], ["Si", 0.3333, 0.5, 0.4586], ["Si", 0.5, 0.8333, 0.4586], ["Si", 0.5, 0.3333, 0.4586], ["Si", 0.6667, 0.6667, 0.4586], ["Si", 0.8333, 0.0, 0.4586], ["Si", 0.6667, 0.1667, 0.4586], ["Si", 0.8333, 0.5, 0.4586], ["Si", 0.0, 0.8333, 0.4586], ["Si", 0.0, 0.3333, 0.4586], ["C", 1.0, 0.5, 0.4442], ["C", 0.1667, 0.8333, 0.4442], ["C", 0.0, 0.0, 0.4442], ["C", 0.1667, 0.3333, 0.4442], ["C", 0.3333, 0.6667, 0.4442], ["C", 0.3333, 0.1667, 0.4442], ["C", 0.5, 0.5, 0.4442], ["C", 0.6667, 0.8333, 0.4442], ["C", 0.5, 1.0, 0.4442], ["C", 0.6667, 0.3333, 0.4442], ["C", 0.8333, 0.6667, 0.4442], ["C", 0.8333, 0.1667, 0.4442], ["Si", 1.0, 0.5, 0.4005], ["Si", 0.1667, 0.8333, 0.4005], ["Si", 0.0, 0.0, 0.4005], ["Si", 0.1667, 0.3333, 0.4005], ["Si", 0.3333, 0.6667, 0.4005], ["Si", 0.3333, 0.1667, 0.4005], ["Si", 0.5, 0.5, 0.4005], ["Si", 0.6667, 0.8333, 0.4005], ["Si", 0.5, 1.0, 0.4005], ["Si", 0.6667, 0.3333, 0.4005], ["Si", 0.8333, 0.6667, 0.4005], ["Si", 0.8333, 0.1667, 0.4005], ["C", 0.1667, 0.6667, 0.3859], ["C", 0.3333, 0.0, 0.3859], ["C", 0.1667, 0.1667, 0.3859], ["C", 0.3333, 0.5, 0.3859], ["C", 0.5, 0.8333, 0.3859], ["C", 0.5, 0.3333, 0.3859], ["C", 0.6667, 0.6667, 0.3859], ["C", 0.8333, 0.0, 0.3859], ["C", 0.6667, 0.1667, 0.3859], ["C", 0.8333, 0.5, 0.3859], ["C", 0.0, 0.8333, 0.3859], ["C", 0.0, 0.3333, 0.3859], ["H", 0.1667, 0.6667, 0.3612], ["H", 0.3333, 0.0, 0.3612], ["H", 0.1667, 0.1667, 0.3612], ["H", 0.3333, 0.5, 0.3612], ["H", 0.5, 0.8333, 0.3612], ["H", 0.5, 0.3333, 0.3612], ["H", 0.6667, 0.6667, 0.3612], ["H", 0.8333, 0.0, 0.3612], ["H", 0.6667, 0.1667, 0.3612], ["H", 0.8333, 0.5, 0.3612], ["H", 0.0, 0.8333, 0.3612], ["H", 0.0, 0.3333, 0.3612], ["Si", 0.0007, 0.5027, 0.0001], ["Si", 0.162, 0.8314, 0.0009], ["Si", 0.9991, 0.0025, 0.0002], ["Si", 0.1684, 0.3374, 0.9981], ["Si", 0.3326, 0.6685, 0.0], ["Si", 0.3312, 0.1625, 0.9982], ["Si", 0.5008, 0.4984, 0.9999], ["Si", 0.6676, 0.8357, 0.9997], ["Si", 0.5004, 0.0008, 0.9997], ["Si", 0.6668, 0.3342, 0.9991], ["Si", 0.833, 0.669, 0.0015], ["Si", 0.8319, 0.1721, 0.9983], ["C", 0.1659, 0.6671, 0.0152], ["C", 0.3308, 0.9981, 0.0143], ["C", 0.1672, 0.1696, 0.0132], ["C", 0.3347, 0.5013, 0.0137], ["C", 0.5004, 0.8335, 0.0142], ["C", 0.4986, 0.3308, 0.0138], ["C", 0.6654, 0.667, 0.0146], ["C", 0.8329, 0.0046, 0.014], ["C", 0.6664, 0.169, 0.0143], ["C", 0.8334, 0.5015, 0.0145], ["C", 0.9982, 0.8353, 0.0153], ["C", 0.0015, 0.3358, 0.0135], ["Si", 0.1666, 0.6667, 0.0584], ["Si", 0.3329, 0.9999, 0.0578], ["Si", 0.167, 0.1676, 0.0574], ["Si", 0.3335, 0.5, 0.0577], ["Si", 0.5001, 0.8333, 0.0579], ["Si", 0.4996, 0.3324, 0.0577], ["Si", 0.6662, 0.6666, 0.0582], ["Si", 0.8331, 0.0013, 0.0577], ["Si", 0.6667, 0.1672, 0.0578], ["Si", 0.8333, 0.5, 0.0582], ["Si", 0.9997, 0.8338, 0.0585], ["Si", 0.0004, 0.3335, 0.0576], ["C", 0.1667, 0.5, 0.0726], ["C", 0.3333, 0.8333, 0.0726], ["C", 0.1667, 1.0, 0.0726], ["C", 0.3333, 0.3333, 0.0726], ["C", 0.5, 0.6667, 0.0726], ["C", 0.5, 0.1667, 0.0726], ["C", 0.6667, 0.5, 0.0726], ["C", 0.8333, 0.8333, 0.0726], ["C", 0.6667, 1.0, 0.0726], ["C", 0.8333, 0.3333, 0.0726], ["C", 0.0, 0.6667, 0.0726], ["C", 0.0, 0.1667, 0.0726], ["Si", 0.1667, 0.5, 0.1163], ["Si", 0.3333, 0.8333, 0.1163], ["Si", 0.1667, 1.0, 0.1163], ["Si", 0.3333, 0.3333, 0.1163], ["Si", 0.5, 0.6667, 0.1163], ["Si", 0.5, 0.1667, 0.1163], ["Si", 0.6667, 0.5, 0.1163], ["Si", 0.8333, 0.8333, 0.1163], ["Si", 0.6667, 1.0, 0.1163], ["Si", 0.8333, 0.3333, 0.1163], ["Si", 0.0, 0.6667, 0.1163], ["Si", 0.0, 0.1667, 0.1163], ["C", 0.1667, 0.6667, 0.1309], ["C", 0.3333, 0.0, 0.1309], ["C", 0.1667, 0.1667, 0.1309], ["C", 0.3333, 0.5, 0.1309], ["C", 0.5, 0.8333, 0.1309], ["C", 0.5, 0.3333, 0.1309], ["C", 0.6667, 0.6667, 0.1309], ["C", 0.8333, 0.0, 0.1309], ["C", 0.6667, 0.1667, 0.1309], ["C", 0.8333, 0.5, 0.1309], ["C", 0.0, 0.8333, 0.1309], ["C", 0.0, 0.3333, 0.1309], ["Si", 0.1667, 0.6667, 0.1745], ["Si", 0.3333, 0.0, 0.1745], ["Si", 0.1667, 0.1667, 0.1745], ["Si", 0.3333, 0.5, 0.1745], ["Si", 0.5, 0.8333, 0.1745], ["Si", 0.5, 0.3333, 0.1745], ["Si", 0.6667, 0.6667, 0.1745], ["Si", 0.8333, 0.0, 0.1745], ["Si", 0.6667, 0.1667, 0.1745], ["Si", 0.8333, 0.5, 0.1745], ["Si", 0.0, 0.8333, 0.1745], ["Si", 0.0, 0.3333, 0.1745], ["C", 1.0, 0.5, 0.1889], ["C", 0.1667, 0.8333, 0.1889], ["C", 0.0, 0.0, 0.1889], ["C", 0.1667, 0.3333, 0.1889], ["C", 0.3333, 0.6667, 0.1889], ["C", 0.3333, 0.1667, 0.1889], ["C", 0.5, 0.5, 0.1889], ["C", 0.6667, 0.8333, 0.1889], ["C", 0.5, 1.0, 0.1889], ["C", 0.6667, 0.3333, 0.1889], ["C", 0.8333, 0.6667, 0.1889], ["C", 0.8333, 0.1667, 0.1889], ["Si", 1.0, 0.5, 0.2327], ["Si", 0.1667, 0.8333, 0.2327], ["Si", 0.0, 0.0, 0.2327], ["Si", 0.1667, 0.3333, 0.2327], ["Si", 0.3333, 0.6667, 0.2327], ["Si", 0.3333, 0.1667, 0.2327], ["Si", 0.5, 0.5, 0.2327], ["Si", 0.6667, 0.8333, 0.2327], ["Si", 0.5, 1.0, 0.2327], ["Si", 0.6667, 0.3333, 0.2327], ["Si", 0.8333, 0.6667, 0.2327], ["Si", 0.8333, 0.1667, 0.2327], ["C", 0.1667, 0.6667, 0.2473], ["C", 0.3333, 0.0, 0.2473], ["C", 0.1667, 0.1667, 0.2473], ["C", 0.3333, 0.5, 0.2473], ["C", 0.5, 0.8333, 0.2473], ["C", 0.5, 0.3333, 0.2473], ["C", 0.6667, 0.6667, 0.2473], ["C", 0.8333, 0.0, 0.2473], ["C", 0.6667, 0.1667, 0.2473], ["C", 0.8333, 0.5, 0.2473], ["C", 0.0, 0.8333, 0.2473], ["C", 0.0, 0.3333, 0.2473], ["H", 0.1667, 0.6667, 0.272], ["H", 0.3333, 0.0, 0.272], ["H", 0.1667, 0.1667, 0.272], ["H", 0.3333, 0.5, 0.272], ["H", 0.5, 0.8333, 0.272], ["H", 0.5, 0.3333, 0.272], ["H", 0.6667, 0.6667, 0.272], ["H", 0.8333, 0.0, 0.272], ["H", 0.6667, 0.1667, 0.272], ["H", 0.8333, 0.5, 0.272], ["H", 0.0, 0.8333, 0.272], ["H", 0.0, 0.3333, 0.272], ["O", 0.8302, 0.5071, 0.917], ["O", 0.0036, 0.5094, 0.9618], ["O", 0.185, 0.4302, 0.7892], ["O", 0.9746, 0.8, 0.9114], ["Ti", 0.1901, 0.7132, 0.7054], ["Ti", 0.8694, 0.8123, 0.8767], ["O", 0.9888, 0.9926, 0.9625], ["Ti", 0.4765, 0.6983, 0.7548], ["O", 0.1123, 0.0702, 0.7971], ["O", 0.1868, 0.4593, 0.8523], ["O", 0.0435, 0.2178, 0.7427], ["Ti", 0.4893, 0.6818, 0.6935], ["O", 0.3171, 0.6628, 0.9624], ["O", 0.3965, 0.7785, 0.7227], ["O", 0.2028, 0.1989, 0.881], ["O", 0.8262, 0.1801, 0.6725], ["O", 0.7151, 0.8351, 0.8523], ["O", 0.9142, 0.4404, 0.7822], ["O", 0.6526, 0.2519, 0.7832], ["O", 0.6634, 0.3429, 0.6725], ["Ti", 0.443, 0.9757, 0.7434], ["Y", 0.0817, 0.8603, 0.7727], ["O", 0.4907, 0.8692, 0.7776], ["O", 0.3256, 0.2596, 0.7553], ["O", 0.4691, 0.607, 0.792], ["O", 0.5387, 0.3948, 0.906], ["Y", 0.1395, 0.9908, 0.6996], ["O", 0.5121, 0.4886, 0.9618], ["O", 0.5683, 0.291, 0.8482], ["O", 0.498, 0.533, 0.8511], ["Ti", 0.0045, 0.666, 0.9331], ["O", 0.3264, 0.668, 0.671], ["O", 0.4143, 0.54, 0.7261], ["Ti", 0.1052, 0.5348, 0.774], ["O", 0.832, 0.6733, 0.9627], ["O", 0.1703, 0.8252, 0.6712], ["O", 0.2375, 0.8785, 0.7289], ["O", 0.3488, 0.9993, 0.7778], ["O", 0.3941, 0.1023, 0.8976], ["Ti", 0.8108, 0.3122, 0.9309], ["Y", 0.8274, 0.9976, 0.749], ["Y", 0.4618, 0.3563, 0.7101], ["O", 0.6544, 0.0463, 0.7297], ["O", 0.5244, 0.028, 0.6713], ["Y", 0.3368, 0.9259, 0.9303], ["O", 0.3232, 0.1513, 0.9606], ["O", 0.6847, 0.8377, 0.9621], ["O", 0.2891, 0.3009, 0.8204], ["O", 0.8628, 0.6635, 0.7823], ["O", 0.9669, 0.155, 0.8489], ["O", 0.8283, 0.1945, 0.9609], ["Ti", 0.7517, 0.4747, 0.7687], ["O", 0.4829, 0.9155, 0.8921], ["O", 0.0158, 0.9257, 0.8508], ["Y", 0.6927, 0.6739, 0.8115], ["O", 0.604, 0.4528, 0.792], ["O", 0.9891, 0.999, 0.6704], ["Ti", 0.6599, 0.1695, 0.6998], ["O", 0.6869, 0.6758, 0.911], ["Ti", 0.0087, 0.3416, 0.8668], ["Ti", 0.1692, 0.2409, 0.774], ["O", 0.4999, 0.9984, 0.9629], ["Ti", 0.5206, 0.0902, 0.874], ["Y", 0.4415, 0.213, 0.8015], ["Ti", 0.6114, 0.4562, 0.8666], ["Ti", 0.1271, 0.1278, 0.8454], ["O", 0.6397, 0.7779, 0.7344], ["O", 0.6428, 0.817, 0.6709], ["Ti", 0.3719, 0.8512, 0.8114], ["O", 0.6976, 0.2099, 0.9005], ["O", 0.829, 0.6474, 0.6708], ["Ti", 0.7935, 0.0075, 0.8272], ["O", 0.3943, 0.7256, 0.8367], ["O", 0.6786, 0.0822, 0.8348], ["O", 0.9995, 0.9417, 0.739], ["O", 0.69, 0.4907, 0.7289], ["O", 0.3295, 0.526, 0.91], ["O", 0.4959, 0.5224, 0.6715], ["O", 0.8211, 0.345, 0.7175], ["Y", 0.3145, 0.2905, 0.9251], ["O", 0.1849, 0.7148, 0.7926], ["Y", 0.5056, 0.7271, 0.8825], ["Ti", 0.1935, 0.5232, 0.9336], ["O", 0.89, 0.3702, 0.8437], ["Ti", 0.6681, 0.5211, 0.9353], ["Y", 0.0222, 0.3384, 0.7028], ["O", 0.9971, 0.6597, 0.721], ["Ti", 0.7919, 0.259, 0.8078], ["O", 0.7836, 0.6226, 0.8557], ["O", 0.1626, 0.6764, 0.9148], ["O", 0.1814, 0.3564, 0.9597], ["O", 0.1458, 0.5445, 0.7328], ["O", 0.8506, 0.9481, 0.9028], ["O", 0.0041, 0.3746, 0.909], ["Ti", 0.8407, 0.5225, 0.6995], ["O", 0.7748, 0.8902, 0.7939], ["O", 0.493, 0.1522, 0.7233], ["O", 0.327, 0.1786, 0.6735], ["O", 0.0065, 0.5152, 0.6722], ["Ti", 0.8392, 0.8608, 0.9382], ["O", 0.6808, 0.3515, 0.961], ["O", 0.1719, 0.339, 0.6709], ["Ti", 0.3329, 0.497, 0.8242], ["O", 0.8677, 0.1564, 0.7923], ["O", 0.3973, 0.0038, 0.836], ["O", 0.1423, 0.816, 0.9631]]}, "structure_after_r2scan": {"lattice_angstrom": [[9.228, 5.328, 0.0], [-9.228, 5.328, 0.0], [0.0, 0.0, 43.282]], "sites_fractional": [["Si", 0.0006, 0.4999, 0.6334], ["Si", 0.1672, 0.8308, 0.6328], ["Si", 0.9978, 0.9997, 0.6338], ["Si", 0.1681, 0.3327, 0.6335], ["Si", 0.3312, 0.666, 0.632], ["Si", 0.3318, 0.1688, 0.6348], ["Si", 0.5001, 0.5032, 0.6328], ["Si", 0.6641, 0.8319, 0.6331], ["Si", 0.5036, 0.004, 0.6338], ["Si", 0.6656, 0.3342, 0.6339], ["Si", 0.8331, 0.664, 0.6333], ["Si", 0.8317, 0.1673, 0.6339], ["C", 0.1657, 0.6653, 0.6183], ["C", 0.3338, 0.0015, 0.6201], ["C", 0.166, 0.1658, 0.6188], ["C", 0.3335, 0.5009, 0.6184], ["C", 0.4985, 0.8342, 0.6189], ["C", 0.4991, 0.3347, 0.6198], ["C", 0.6681, 0.6674, 0.6188], ["C", 0.8308, 0.9999, 0.6196], ["C", 0.6675, 0.1695, 0.6186], ["C", 0.8334, 0.4983, 0.6188], ["C", 1.0, 0.8324, 0.6193], ["C", 0.0001, 0.3331, 0.6193], ["Si", 0.1663, 0.6662, 0.5747], ["Si", 0.3333, 0.0005, 0.5756], ["Si", 0.1667, 0.1663, 0.5754], ["Si", 0.3333, 0.5, 0.5749], ["Si", 0.4997, 0.8336, 0.5751], ["Si", 0.4996, 0.3333, 0.5755], ["Si", 0.6671, 0.6668, 0.5751], ["Si", 0.8327, 0.0, 0.5754], ["Si", 0.6671, 0.1675, 0.5752], ["Si", 0.8332, 0.4991, 0.5752], ["Si", 0.0, 0.8331, 0.5754], ["Si", 0.9997, 0.3331, 0.5754], ["C", 0.1667, 0.5, 0.5606], ["C", 0.3333, 0.8333, 0.5606], ["C", 0.1667, 1.0, 0.5606], ["C", 0.3333, 0.3333, 0.5606], ["C", 0.5, 0.6667, 0.5606], ["C", 0.5, 0.1667, 0.5606], ["C", 0.6667, 0.5, 0.5606], ["C", 0.8333, 0.8333, 0.5606], ["C", 0.6667, 1.0, 0.5606], ["C", 0.8333, 0.3333, 0.5606], ["C", 0.0, 0.6667, 0.5606], ["C", 0.0, 0.1667, 0.5606], ["Si", 0.1667, 0.5, 0.5168], ["Si", 0.3333, 0.8333, 0.5168], ["Si", 0.1667, 1.0, 0.5168], ["Si", 0.3333, 0.3333, 0.5168], ["Si", 0.5, 0.6667, 0.5168], ["Si", 0.5, 0.1667, 0.5168], ["Si", 0.6667, 0.5, 0.5168], ["Si", 0.8333, 0.8333, 0.5168], ["Si", 0.6667, 1.0, 0.5168], ["Si", 0.8333, 0.3333, 0.5168], ["Si", 0.0, 0.6667, 0.5168], ["Si", 0.0, 0.1667, 0.5168], ["C", 0.1667, 0.6667, 0.5022], ["C", 0.3333, 0.0, 0.5022], ["C", 0.1667, 0.1667, 0.5022], ["C", 0.3333, 0.5, 0.5022], ["C", 0.5, 0.8333, 0.5022], ["C", 0.5, 0.3333, 0.5022], ["C", 0.6667, 0.6667, 0.5022], ["C", 0.8333, 0.0, 0.5022], ["C", 0.6667, 0.1667, 0.5022], ["C", 0.8333, 0.5, 0.5022], ["C", 0.0, 0.8333, 0.5022], ["C", 0.0, 0.3333, 0.5022], ["Si", 0.1667, 0.6667, 0.4586], ["Si", 0.3333, 0.0, 0.4586], ["Si", 0.1667, 0.1667, 0.4586], ["Si", 0.3333, 0.5, 0.4586], ["Si", 0.5, 0.8333, 0.4586], ["Si", 0.5, 0.3333, 0.4586], ["Si", 0.6667, 0.6667, 0.4586], ["Si", 0.8333, 0.0, 0.4586], ["Si", 0.6667, 0.1667, 0.4586], ["Si", 0.8333, 0.5, 0.4586], ["Si", 0.0, 0.8333, 0.4586], ["Si", 0.0, 0.3333, 0.4586], ["C", 1.0, 0.5, 0.4442], ["C", 0.1667, 0.8333, 0.4442], ["C", 0.0, 0.0, 0.4442], ["C", 0.1667, 0.3333, 0.4442], ["C", 0.3333, 0.6667, 0.4442], ["C", 0.3333, 0.1667, 0.4442], ["C", 0.5, 0.5, 0.4442], ["C", 0.6667, 0.8333, 0.4442], ["C", 0.5, 1.0, 0.4442], ["C", 0.6667, 0.3333, 0.4442], ["C", 0.8333, 0.6667, 0.4442], ["C", 0.8333, 0.1667, 0.4442], ["Si", 1.0, 0.5, 0.4005], ["Si", 0.1667, 0.8333, 0.4005], ["Si", 0.0, 0.0, 0.4005], ["Si", 0.1667, 0.3333, 0.4005], ["Si", 0.3333, 0.6667, 0.4005], ["Si", 0.3333, 0.1667, 0.4005], ["Si", 0.5, 0.5, 0.4005], ["Si", 0.6667, 0.8333, 0.4005], ["Si", 0.5, 1.0, 0.4005], ["Si", 0.6667, 0.3333, 0.4005], ["Si", 0.8333, 0.6667, 0.4005], ["Si", 0.8333, 0.1667, 0.4005], ["C", 0.1667, 0.6667, 0.3859], ["C", 0.3333, 0.0, 0.3859], ["C", 0.1667, 0.1667, 0.3859], ["C", 0.3333, 0.5, 0.3859], ["C", 0.5, 0.8333, 0.3859], ["C", 0.5, 0.3333, 0.3859], ["C", 0.6667, 0.6667, 0.3859], ["C", 0.8333, 0.0, 0.3859], ["C", 0.6667, 0.1667, 0.3859], ["C", 0.8333, 0.5, 0.3859], ["C", 0.0, 0.8333, 0.3859], ["C", 0.0, 0.3333, 0.3859], ["H", 0.1667, 0.6667, 0.3612], ["H", 0.3333, 0.0, 0.3612], ["H", 0.1667, 0.1667, 0.3612], ["H", 0.3333, 0.5, 0.3612], ["H", 0.5, 0.8333, 0.3612], ["H", 0.5, 0.3333, 0.3612], ["H", 0.6667, 0.6667, 0.3612], ["H", 0.8333, 0.0, 0.3612], ["H", 0.6667, 0.1667, 0.3612], ["H", 0.8333, 0.5, 0.3612], ["H", 0.0, 0.8333, 0.3612], ["H", 0.0, 0.3333, 0.3612], ["Si", 0.0009, 0.4997, 0.0004], ["Si", 0.1632, 0.8299, 0.0005], ["Si", 0.9988, 0.9998, 0.9999], ["Si", 0.168, 0.3349, 0.9988], ["Si", 0.3331, 0.667, 0.9998], ["Si", 0.3317, 0.1623, 0.9986], ["Si", 0.5013, 0.4966, 0.0], ["Si", 0.6678, 0.8334, 0.9995], ["Si", 0.5009, 0.9995, 0.9997], ["Si", 0.6669, 0.332, 0.9995], ["Si", 0.8333, 0.6665, 0.0016], ["Si", 0.8321, 0.1693, 0.9988], ["C", 0.1665, 0.6655, 0.0149], ["C", 0.3314, 0.997, 0.014], ["C", 0.1664, 0.1672, 0.0132], ["C", 0.3351, 0.5001, 0.0135], ["C", 0.5007, 0.8319, 0.0139], ["C", 0.4993, 0.3298, 0.014], ["C", 0.666, 0.6655, 0.0144], ["C", 0.8329, 0.0022, 0.0138], ["C", 0.6666, 0.1671, 0.0143], ["C", 0.8339, 0.4996, 0.0144], ["C", 0.9991, 0.8335, 0.0149], ["C", 0.0013, 0.3334, 0.0138], ["Si", 0.1667, 0.6665, 0.0583], ["Si", 0.3329, 0.9995, 0.0578], ["Si", 0.1665, 0.1669, 0.0575], ["Si", 0.3337, 0.4999, 0.0577], ["Si", 0.5001, 0.8328, 0.0578], ["Si", 0.4998, 0.3322, 0.0578], ["Si", 0.6662, 0.6663, 0.0582], ["Si", 0.8331, 0.0008, 0.0577], ["Si", 0.6666, 0.1668, 0.0579], ["Si", 0.8334, 0.4997, 0.0582], ["Si", 0.9999, 0.8335, 0.0584], ["Si", 0.0003, 0.333, 0.0578], ["C", 0.1667, 0.5, 0.0726], ["C", 0.3333, 0.8333, 0.0726], ["C", 0.1667, 1.0, 0.0726], ["C", 0.3333, 0.3333, 0.0726], ["C", 0.5, 0.6667, 0.0726], ["C", 0.5, 0.1667, 0.0726], ["C", 0.6667, 0.5, 0.0726], ["C", 0.8333, 0.8333, 0.0726], ["C", 0.6667, 1.0, 0.0726], ["C", 0.8333, 0.3333, 0.0726], ["C", 0.0, 0.6667, 0.0726], ["C", 0.0, 0.1667, 0.0726], ["Si", 0.1667, 0.5, 0.1163], ["Si", 0.3333, 0.8333, 0.1163], ["Si", 0.1667, 1.0, 0.1163], ["Si", 0.3333, 0.3333, 0.1163], ["Si", 0.5, 0.6667, 0.1163], ["Si", 0.5, 0.1667, 0.1163], ["Si", 0.6667, 0.5, 0.1163], ["Si", 0.8333, 0.8333, 0.1163], ["Si", 0.6667, 1.0, 0.1163], ["Si", 0.8333, 0.3333, 0.1163], ["Si", 0.0, 0.6667, 0.1163], ["Si", 0.0, 0.1667, 0.1163], ["C", 0.1667, 0.6667, 0.1309], ["C", 0.3333, 0.0, 0.1309], ["C", 0.1667, 0.1667, 0.1309], ["C", 0.3333, 0.5, 0.1309], ["C", 0.5, 0.8333, 0.1309], ["C", 0.5, 0.3333, 0.1309], ["C", 0.6667, 0.6667, 0.1309], ["C", 0.8333, 0.0, 0.1309], ["C", 0.6667, 0.1667, 0.1309], ["C", 0.8333, 0.5, 0.1309], ["C", 0.0, 0.8333, 0.1309], ["C", 0.0, 0.3333, 0.1309], ["Si", 0.1667, 0.6667, 0.1745], ["Si", 0.3333, 0.0, 0.1745], ["Si", 0.1667, 0.1667, 0.1745], ["Si", 0.3333, 0.5, 0.1745], ["Si", 0.5, 0.8333, 0.1745], ["Si", 0.5, 0.3333, 0.1745], ["Si", 0.6667, 0.6667, 0.1745], ["Si", 0.8333, 0.0, 0.1745], ["Si", 0.6667, 0.1667, 0.1745], ["Si", 0.8333, 0.5, 0.1745], ["Si", 0.0, 0.8333, 0.1745], ["Si", 0.0, 0.3333, 0.1745], ["C", 1.0, 0.5, 0.1889], ["C", 0.1667, 0.8333, 0.1889], ["C", 0.0, 0.0, 0.1889], ["C", 0.1667, 0.3333, 0.1889], ["C", 0.3333, 0.6667, 0.1889], ["C", 0.3333, 0.1667, 0.1889], ["C", 0.5, 0.5, 0.1889], ["C", 0.6667, 0.8333, 0.1889], ["C", 0.5, 1.0, 0.1889], ["C", 0.6667, 0.3333, 0.1889], ["C", 0.8333, 0.6667, 0.1889], ["C", 0.8333, 0.1667, 0.1889], ["Si", 1.0, 0.5, 0.2327], ["Si", 0.1667, 0.8333, 0.2327], ["Si", 0.0, 0.0, 0.2327], ["Si", 0.1667, 0.3333, 0.2327], ["Si", 0.3333, 0.6667, 0.2327], ["Si", 0.3333, 0.1667, 0.2327], ["Si", 0.5, 0.5, 0.2327], ["Si", 0.6667, 0.8333, 0.2327], ["Si", 0.5, 1.0, 0.2327], ["Si", 0.6667, 0.3333, 0.2327], ["Si", 0.8333, 0.6667, 0.2327], ["Si", 0.8333, 0.1667, 0.2327], ["C", 0.1667, 0.6667, 0.2473], ["C", 0.3333, 0.0, 0.2473], ["C", 0.1667, 0.1667, 0.2473], ["C", 0.3333, 0.5, 0.2473], ["C", 0.5, 0.8333, 0.2473], ["C", 0.5, 0.3333, 0.2473], ["C", 0.6667, 0.6667, 0.2473], ["C", 0.8333, 0.0, 0.2473], ["C", 0.6667, 0.1667, 0.2473], ["C", 0.8333, 0.5, 0.2473], ["C", 0.0, 0.8333, 0.2473], ["C", 0.0, 0.3333, 0.2473], ["H", 0.1667, 0.6667, 0.272], ["H", 0.3333, 0.0, 0.272], ["H", 0.1667, 0.1667, 0.272], ["H", 0.3333, 0.5, 0.272], ["H", 0.5, 0.8333, 0.272], ["H", 0.5, 0.3333, 0.272], ["H", 0.6667, 0.6667, 0.272], ["H", 0.8333, 0.0, 0.272], ["H", 0.6667, 0.1667, 0.272], ["H", 0.8333, 0.5, 0.272], ["H", 0.0, 0.8333, 0.272], ["H", 0.0, 0.3333, 0.272], ["O", 0.8322, 0.4967, 0.9171], ["O", 0.0037, 0.5022, 0.9618], ["O", 0.1996, 0.4176, 0.7877], ["O", 0.977, 0.7903, 0.9112], ["Ti", 0.1935, 0.7033, 0.7046], ["Ti", 0.8733, 0.7974, 0.8766], ["O", 0.9867, 0.9861, 0.962], ["Ti", 0.4849, 0.6827, 0.7549], ["O", 0.1253, 0.0553, 0.7969], ["O", 0.1908, 0.4412, 0.851], ["O", 0.0498, 0.2042, 0.7418], ["Ti", 0.4906, 0.6745, 0.6934], ["O", 0.3192, 0.6622, 0.9616], ["O", 0.4032, 0.7674, 0.723], ["O", 0.2109, 0.1859, 0.881], ["O", 0.8278, 0.1751, 0.6722], ["O", 0.7196, 0.8149, 0.8512], ["O", 0.9224, 0.4181, 0.7813], ["O", 0.6593, 0.2298, 0.7832], ["O", 0.6657, 0.3382, 0.6726], ["Ti", 0.4506, 0.9636, 0.7433], ["Y", 0.0897, 0.8441, 0.7719], ["O", 0.4985, 0.8526, 0.7778], ["O", 0.3307, 0.2441, 0.7537], ["O", 0.4815, 0.5904, 0.7918], ["O", 0.5371, 0.3783, 0.9067], ["Y", 0.1489, 0.988, 0.6996], ["O", 0.514, 0.4862, 0.9617], ["O", 0.5742, 0.275, 0.8485], ["O", 0.5041, 0.5129, 0.8509], ["Ti", 0.006, 0.6587, 0.9337], ["O", 0.3268, 0.6634, 0.6711], ["O", 0.4169, 0.5288, 0.7259], ["Ti", 0.1136, 0.5179, 0.7734], ["O", 0.8327, 0.6674, 0.9625], ["O", 0.172, 0.8206, 0.6712], ["O", 0.2453, 0.8693, 0.7283], ["O", 0.3557, 0.9826, 0.778], ["O", 0.398, 0.074, 0.8971], ["Ti", 0.8153, 0.3045, 0.931], ["Y", 0.8347, 0.9813, 0.7486], ["Y", 0.4698, 0.3493, 0.709], ["O", 0.66, 0.0345, 0.7292], ["O", 0.5264, 0.0229, 0.6711], ["Y", 0.3448, 0.8989, 0.9299], ["O", 0.3249, 0.1559, 0.9612], ["O", 0.6842, 0.8317, 0.9617], ["O", 0.2973, 0.2851, 0.82], ["O", 0.8727, 0.6414, 0.7816], ["O", 0.9757, 0.1426, 0.8486], ["O", 0.8296, 0.1888, 0.9611], ["Ti", 0.7602, 0.4537, 0.7673], ["O", 0.4949, 0.8959, 0.892], ["O", 0.018, 0.9129, 0.8502], ["Y", 0.7033, 0.6521, 0.8111], ["O", 0.6124, 0.4321, 0.7906], ["O", 0.9963, 0.9963, 0.671], ["Ti", 0.6636, 0.1596, 0.6995], ["O", 0.6874, 0.6606, 0.9105], ["Ti", 0.0145, 0.3272, 0.8667], ["Ti", 0.1761, 0.2238, 0.7732], ["O", 0.5026, 0.9973, 0.9629], ["Ti", 0.5296, 0.0707, 0.8743], ["Y", 0.4495, 0.1958, 0.8019], ["Ti", 0.617, 0.438, 0.8678], ["Ti", 0.1358, 0.1153, 0.8454], ["O", 0.6463, 0.7637, 0.7339], ["O", 0.6411, 0.8114, 0.6709], ["Ti", 0.3799, 0.8322, 0.8114], ["O", 0.7024, 0.1983, 0.9007], ["O", 0.8305, 0.643, 0.6709], ["Ti", 0.8047, 0.9882, 0.8268], ["O", 0.4007, 0.7035, 0.836], ["O", 0.6897, 0.0635, 0.8341], ["O", 0.0078, 0.9293, 0.7392], ["O", 0.6965, 0.4838, 0.7287], ["O", 0.3278, 0.5143, 0.9099], ["O", 0.4972, 0.5165, 0.6712], ["O", 0.8215, 0.3366, 0.718], ["Y", 0.313, 0.2866, 0.926], ["O", 0.1932, 0.6968, 0.792], ["Y", 0.5176, 0.7087, 0.8827], ["Ti", 0.1931, 0.5134, 0.934], ["O", 0.8958, 0.3526, 0.843], ["Ti", 0.6676, 0.5064, 0.9363], ["Y", 0.0222, 0.3268, 0.7028], ["O", 0.0033, 0.6519, 0.7205], ["Ti", 0.8007, 0.2382, 0.8073], ["O", 0.7886, 0.6052, 0.8562], ["O", 0.1582, 0.6621, 0.9142], ["O", 0.1797, 0.353, 0.9601], ["O", 0.1506, 0.5342, 0.732], ["O", 0.8474, 0.9315, 0.9019], ["O", 0.0069, 0.3623, 0.909], ["Ti", 0.8448, 0.5178, 0.6986], ["O", 0.7866, 0.8703, 0.7934], ["O", 0.4972, 0.1398, 0.7235], ["O", 0.3308, 0.1749, 0.6732], ["O", 0.0068, 0.5077, 0.6722], ["Ti", 0.8377, 0.8507, 0.9384], ["O", 0.6817, 0.3473, 0.9612], ["O", 0.1724, 0.3356, 0.6707], ["Ti", 0.3425, 0.4823, 0.8239], ["O", 0.8777, 0.1365, 0.7915], ["O", 0.4097, 0.9861, 0.8358], ["O", 0.146, 0.811, 0.9624]]}, "definitions": "The barrier for holes is the channel's valence edge less the insulator's, and that for electrons is the insulator's conduction edge less the channel's. By our own rule, the glass's valence edge passes over one filled level for every 20 anions, which in oxides usually puts it 0.2 to 0.7 eV under the highest, and with nitrogen can put it further. Its conduction edge passes over up to as many empty levels that are spread over fewer than ten atoms.", "run_times": ["r²SCAN and HSE06 on the channel's crystal (8 atoms): 8 s on 16 vCPUs (Intel Xeon).", "melt, quench and vibrations of the glass with PET-MAD, 6 runs (97 atoms): 1,514 to 4,468 s each on 4 vCPUs (AMD EPYC).", "r²SCAN relaxation of the glass in the DFT code, 6 runs (97 atoms): 209 to 408 s each on 16 vCPUs (AMD EPYC).", "levels of the glass in the DFT code, once with HSE06 and twice with dielectric-dependent PBE0, 6 runs (97 atoms): 216 to 552 s each on 16 vCPUs (AMD EPYC, Intel Xeon).", "melt and quench of the insulator on the channel with PET-MAD, 10 runs (274 atoms): 628 to 1,758 s each on 16 vCPUs (AMD EPYC, Intel Xeon).", "r²SCAN relaxation of the stack in the DFT code, 10 runs (370 atoms): 175 to 387 s each on 16 vCPUs (AMD EPYC, Intel Xeon)."]}